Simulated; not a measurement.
{"formula": "HgV2O6", "space_group": "Pbca", "property": "effective masses", "method": {"name": "r²SCAN without spin–orbit coupling or phonons, as the bare bands' conductivity masses, averaged over each edge's carriers at 300 K", "program": "The DFT code and BoltzTraP2 26.3.1"}, "notes": ["A carrier's mass is the harmonic mean over directions.", "The distance to the next band is the least at one k-point, among the states within 0.1 eV of the edge.", "Spin–orbit coupling on its heavy atoms can change the masses markedly.", "Coordinates of k are in the reciprocal axes of the conventional cell.", "The remaining notes are on the crystal's structure and ground state.", "In our tests on thirteen oxides of pentavalent V, the gap in r²SCAN was from 13% narrower than the measured one to 30% wider, and more often wider."], "caution": "Some of these results are doubtful; see the notes after them.", "structure": {"cell": {"a": 4.897, "b": 14.412, "c": 5.986}, "sites": [["Hg", "4a", 0, 0, 0], ["V", "8c", 0.0373, 0.1705, 0.4398], ["O", "8c", 0.0612, 0.5967, 0.8768], ["O", "8c", 0.1625, 0.6089, 0.3226], ["O", "8c", 0.2279, 0.2477, 0.0975]], "relaxed_in": "r²SCAN", "starting_structure": "a measured one from the Crystallography Open Database"}, "values": {"electron_mass_mₑ": 3.8, "electron_masses_by_direction_mₑ": {"along a": 1.8, "along b": 8.3, "along c": 9.8}, "electron_density_of_states_mass_mₑ": 7.0, "effective_density_of_conduction_states_at_300_K_per_cm3": 4.6e+20, "conduction_bottom_at": "zone-boundary point k = (0, 0, 0.5)", "distance_to_the_next_conduction_band_eV": 0.0, "hole_mass_mₑ": 1.7, "hole_masses_by_direction_mₑ": {"along a": 1.3, "along b": 1.5, "along c": 3.1}, "hole_density_of_states_mass_mₑ": 1.7, "effective_density_of_valence_states_at_300_K_per_cm3": 5.7e+19, "valence_top_at": "Γ", "distance_to_the_next_valence_band_eV": 0.05}, "ground_state": {"method": "r²SCAN", "program": "dft", "energy_above_hull_meV_per_atom": 0, "magnetic_order": "none"}, "notes_on_the_results": {"notes": ["Two bands meet at the conduction bottom, to within 5 meV."], "on_the_method": {"known_error": "We have no test on bands as narrow as its electrons', whose masses depend strongly on the functional, and whose real carriers often hop as small polarons, while in our tests the holes' masses of nine semiconductors were 13% off HSE06's."}}, "run_times": {"this_property": ["r²SCAN single point with band energies, 6 runs (36 atoms, 24 k-points): from 14 s (bands at 33 k-points) to 62 s (bands at 320 k-points) on 16 vCPUs (AMD EPYC), summing to 3.5 min.", "r²SCAN single point with band energies (36 atoms, 24 k-points, bands at 1 k-point): 20 s on 4 vCPUs (AMD EPYC).", "BoltzTraP2, band interpolation and Boltzmann transport (36 atoms, 15 bands, 451 irreducible k-points): 17 s on 4 vCPUs (AMD EPYC).", "Together these used 58 vCPU-minutes."]}}